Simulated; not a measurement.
{"series": "Pd adatoms at steps of Pd", "what_changes": "the step", "about": "These values are gathered from the members' own records, and the series may have further members that aren't given here. A pair of members is compared in the methods that have both. The methods disagree on it if two put it in opposite orders, each by more than any stated margin, and it's otherwise too close to tell if one is within that margin. Signs are counted likewise. A percentage is null where the mean size is within the margin. Agreement between methods doesn't show that they're right.", "quantities": [{"quantity": "barrier for hopping along the step's foot, in eV", "methods_and_checks": ["Plane-wave PAW in the DFT code. Sites and paths were searched on a learned potential that was corrected to each member's first method, and were converged in every semilocal one, while any hybrid's values are single points. The steps lie only four to six rows apart, and wider terraces weren't tried. That, the slab's thinness and its k-mesh can each move a small value by a large part of itself. A barrier for hopping is the highest saddle on the lowest route that was found from the adatom's lowest site to a copy of it, less that site's energy. Against 5 measured barriers along steps, r²SCAN+rVV10's median error is 35% (0.27 eV), and against 10 measured Ehrlich–Schwoebel barriers it is 0.15 eV (120% of their mean size), with 0.68 eV the worst. PBEsol's are 39% and 136%, and RPBE's 30% and 98%. Always guessing the median measured value would err by 18% and 0.05 eV (44%), so both miss our marks. It was noticed afterwards that one measured descent probably counts from a trap at the step's brink. Counted so, r²SCAN+rVV10's median error falls to 0.10 eV (85%), which still misses. Real steps have kinks, at which descent can be easier."], "members": [{"member": "a B step (with a triangular microfacet) of Pd(111)", "note": "Its own record lists a doubt.", "PBEsol": 0.509, "r²SCAN+rVV10": 0.487, "RPBE": 0.395}, {"member": "a close-packed step of Pd(100)", "note": "Its own record lists a doubt.", "PBEsol": 0.515, "r²SCAN+rVV10": 0.494, "RPBE": 0.41}, {"member": "an A step (with a square microfacet) of Pd(111)", "note": "Its own record lists a doubt.", "PBEsol": 0.52, "r²SCAN+rVV10": 0.455, "RPBE": 0.401}], "agreement": {"margin": 0.02, "all methods": {"on_each_member's_sign": {"agree": 3, "disagree": 0}, "on_each_pair's_order": {"agree": 0, "disagree": 0, "too_close_to_tell": 3}}, "r²SCAN+rVV10 against PBEsol": {"on_each_member's_sign": {"agree": 3, "disagree": 0}, "on_each_pair's_order": {"agree": 0, "disagree": 0, "too_close_to_tell": 3}, "mean_difference": -0.036, "mean_absolute_difference_as_percent_of_the_mean_size": 7.0, "mean_absolute_difference_in_changes_between_members_as_percent_of_their_mean_size": null}, "RPBE against PBEsol": {"on_each_member's_sign": {"agree": 3, "disagree": 0}, "on_each_pair's_order": {"agree": 0, "disagree": 0, "too_close_to_tell": 3}, "mean_difference": -0.113, "mean_absolute_difference_as_percent_of_the_mean_size": 21.9, "mean_absolute_difference_in_changes_between_members_as_percent_of_their_mean_size": null}}}, {"quantity": "Ehrlich–Schwoebel barrier, by a hop, in eV", "methods_and_checks": ["Plane-wave PAW in the DFT code. Sites and paths were searched on a learned potential that was corrected to each member's first method, and were converged in every semilocal one, while any hybrid's values are single points. The steps lie only four to six rows apart, and wider terraces weren't tried. That, the slab's thinness and its k-mesh can each move a small value by a large part of itself. An Ehrlich–Schwoebel barrier is the descent's saddle less that of the terrace's hop. Against 5 measured barriers along steps, r²SCAN+rVV10's median error is 35% (0.27 eV), and against 10 measured Ehrlich–Schwoebel barriers it is 0.15 eV (120% of their mean size), with 0.68 eV the worst. PBEsol's are 39% and 136%, and RPBE's 30% and 98%. Always guessing the median measured value would err by 18% and 0.05 eV (44%), so both miss our marks. It was noticed afterwards that one measured descent probably counts from a trap at the step's brink. Counted so, r²SCAN+rVV10's median error falls to 0.10 eV (85%), which still misses. Real steps have kinks, at which descent can be easier."], "members": [{"member": "a B step (with a triangular microfacet) of Pd(111)", "note": "Its own record lists a doubt.", "PBEsol": 0.586, "r²SCAN+rVV10": 0.617, "RPBE": 0.429}, {"member": "a close-packed step of Pd(100)", "note": "Its own record lists a doubt.", "PBEsol": 0.314, "r²SCAN+rVV10": 0.382, "RPBE": 0.219}, {"member": "an A step (with a square microfacet) of Pd(111)", "note": "Its own record lists a doubt.", "PBEsol": 0.495, "r²SCAN+rVV10": 0.6, "RPBE": 0.402}], "agreement": {"margin": 0.02, "all methods": {"on_each_member's_sign": {"agree": 3, "disagree": 0}, "on_each_pair's_order": {"agree": 2, "disagree": 0, "too_close_to_tell": 1}}, "r²SCAN+rVV10 against PBEsol": {"on_each_member's_sign": {"agree": 3, "disagree": 0}, "on_each_pair's_order": {"agree": 2, "disagree": 0, "too_close_to_tell": 1}, "mean_difference": 0.068, "mean_absolute_difference_as_percent_of_the_mean_size": 14.6, "mean_absolute_difference_in_changes_between_members_as_percent_of_their_mean_size": 27.2}, "RPBE against PBEsol": {"on_each_member's_sign": {"agree": 3, "disagree": 0}, "on_each_pair's_order": {"agree": 3, "disagree": 0}, "mean_difference": -0.115, "mean_absolute_difference_as_percent_of_the_mean_size": 24.7, "mean_absolute_difference_in_changes_between_members_as_percent_of_their_mean_size": 23.5}}}, {"quantity": "Ehrlich–Schwoebel barrier, by exchange, in eV", "methods_and_checks": ["Plane-wave PAW in the DFT code. Sites and paths were searched on a learned potential that was corrected to each member's first method, and were converged in every semilocal one, while any hybrid's values are single points. The steps lie only four to six rows apart, and wider terraces weren't tried. That, the slab's thinness and its k-mesh can each move a small value by a large part of itself. An Ehrlich–Schwoebel barrier is the descent's saddle less that of the terrace's hop. Against 5 measured barriers along steps, r²SCAN+rVV10's median error is 35% (0.27 eV), and against 10 measured Ehrlich–Schwoebel barriers it is 0.15 eV (120% of their mean size), with 0.68 eV the worst. PBEsol's are 39% and 136%, and RPBE's 30% and 98%. Always guessing the median measured value would err by 18% and 0.05 eV (44%), so both miss our marks. It was noticed afterwards that one measured descent probably counts from a trap at the step's brink. Counted so, r²SCAN+rVV10's median error falls to 0.10 eV (85%), which still misses. Real steps have kinks, at which descent can be easier."], "members": [{"member": "a B step (with a triangular microfacet) of Pd(111)", "note": "Its own record lists a doubt.", "PBEsol": 0.211, "r²SCAN+rVV10": 0.19, "RPBE": 0.183}, {"member": "a close-packed step of Pd(100)", "note": "Its own record lists a doubt.", "PBEsol": 0.111, "r²SCAN+rVV10": 0.107, "RPBE": 0.142}, {"member": "an A step (with a square microfacet) of Pd(111)", "note": "Its own record lists a doubt.", "PBEsol": 0.291, "r²SCAN+rVV10": 0.336, "RPBE": 0.305}], "agreement": {"margin": 0.02, "all methods": {"on_each_member's_sign": {"agree": 3, "disagree": 0}, "on_each_pair's_order": {"agree": 3, "disagree": 0}}, "r²SCAN+rVV10 against PBEsol": {"on_each_member's_sign": {"agree": 3, "disagree": 0}, "on_each_pair's_order": {"agree": 3, "disagree": 0}, "mean_difference": 0.00667, "mean_absolute_difference_as_percent_of_the_mean_size": 11.4, "mean_absolute_difference_in_changes_between_members_as_percent_of_their_mean_size": 36.7}, "RPBE against PBEsol": {"on_each_member's_sign": {"agree": 3, "disagree": 0}, "on_each_pair's_order": {"agree": 3, "disagree": 0}, "mean_difference": 0.00567, "mean_absolute_difference_as_percent_of_the_mean_size": 11.9, "mean_absolute_difference_in_changes_between_members_as_percent_of_their_mean_size": 32.8}}}, {"quantity": "energy at the step's foot, from the terrace, in eV", "methods_and_checks": ["Plane-wave PAW in the DFT code. Sites and paths were searched on a learned potential that was corrected to each member's first method, and were converged in every semilocal one, while any hybrid's values are single points. The steps lie only four to six rows apart, and wider terraces weren't tried. That, the slab's thinness and its k-mesh can each move a small value by a large part of itself. It is negative where the step's foot binds the adatom more strongly than the terrace does. It wasn't checked against measurements."], "members": [{"member": "a B step (with a triangular microfacet) of Pd(111)", "note": "Its own record lists a doubt.", "PBEsol": -0.811, "r²SCAN+rVV10": -0.775, "RPBE": -0.573}, {"member": "a close-packed step of Pd(100)", "note": "Its own record lists a doubt.", "PBEsol": -0.347, "r²SCAN+rVV10": -0.368, "RPBE": -0.245}, {"member": "an A step (with a square microfacet) of Pd(111)", "note": "Its own record lists a doubt.", "PBEsol": -0.859, "r²SCAN+rVV10": -0.825, "RPBE": -0.628}], "agreement": {"margin": 0.02, "all methods": {"on_each_member's_sign": {"agree": 3, "disagree": 0}, "on_each_pair's_order": {"agree": 3, "disagree": 0}}, "r²SCAN+rVV10 against PBEsol": {"on_each_member's_sign": {"agree": 3, "disagree": 0}, "on_each_pair's_order": {"agree": 3, "disagree": 0}, "mean_difference": 0.0163, "mean_absolute_difference_as_percent_of_the_mean_size": 4.5, "mean_absolute_difference_in_changes_between_members_as_percent_of_their_mean_size": 11.1}, "RPBE against PBEsol": {"on_each_member's_sign": {"agree": 3, "disagree": 0}, "on_each_pair's_order": {"agree": 3, "disagree": 0}, "mean_difference": 0.19, "mean_absolute_difference_as_percent_of_the_mean_size": 28.3, "mean_absolute_difference_in_changes_between_members_as_percent_of_their_mean_size": 26.6}}}, {"quantity": "adsorption energy at the step's foot, in eV", "methods_and_checks": ["Plane-wave PAW in the DFT code. Sites and paths were searched on a learned potential that was corrected to each member's first method, and were converged in every semilocal one, while any hybrid's values are single points. The steps lie only four to six rows apart, and wider terraces weren't tried. That, the slab's thinness and its k-mesh can each move a small value by a large part of itself. An adsorption energy is from the clean slab and the free atom, and is negative where the atom binds. Against 26 measured adsorption energies of metal atoms, nearly all on metals, r²SCAN+rVV10's median error is 26% (0.53 eV; always guessing the measured median gives 15%), and it binds too strongly in 21. That misses our mark of 10%."], "members": [{"member": "a B step (with a triangular microfacet) of Pd(111)", "note": "Its own record lists a doubt.", "PBEsol": -4.036, "r²SCAN+rVV10": -4.045, "RPBE": -2.78}, {"member": "a close-packed step of Pd(100)", "note": "Its own record lists a doubt.", "PBEsol": -4.095, "r²SCAN+rVV10": -4.105, "RPBE": -2.839}, {"member": "an A step (with a square microfacet) of Pd(111)", "note": "Its own record lists a doubt.", "PBEsol": -4.085, "r²SCAN+rVV10": -4.112, "RPBE": -2.845}], "agreement": {"margin": 0.02, "all methods": {"on_each_member's_sign": {"agree": 3, "disagree": 0}, "on_each_pair's_order": {"agree": 2, "disagree": 0, "too_close_to_tell": 1}}, "r²SCAN+rVV10 against PBEsol": {"on_each_member's_sign": {"agree": 3, "disagree": 0}, "on_each_pair's_order": {"agree": 2, "disagree": 0, "too_close_to_tell": 1}, "mean_difference": -0.0153, "mean_absolute_difference_as_percent_of_the_mean_size": 0.4, "mean_absolute_difference_in_changes_between_members_as_percent_of_their_mean_size": 30.5}, "RPBE against PBEsol": {"on_each_member's_sign": {"agree": 3, "disagree": 0}, "on_each_pair's_order": {"agree": 2, "disagree": 0, "too_close_to_tell": 1}, "mean_difference": 1.25, "mean_absolute_difference_as_percent_of_the_mean_size": 30.7, "mean_absolute_difference_in_changes_between_members_as_percent_of_their_mean_size": 27.1}}}]}